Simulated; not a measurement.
{"formula": "Ba3ScPu2O9", "space_group": "P3m1", "property": "orbital make-up of the electronic states", "method": {"name": "r²SCAN+U (U = 1 eV on Pu), with Löwdin's projections of the states", "program": "dft", "known_error": "We haven't tested it with a U on an f shell, and without a U another choice of orbitals often changes a share by 10 to 60% of itself, and typically moves a centre by 0.1 eV, or by 0.3 for an early metal's d and 0.7 for a metal's p."}, "notes": ["The DFT code projects the states on free atoms' orbitals, made orthogonal by Löwdin's method, and our own script averages over energy, so counts and shares are approximate.", "A shell's centre is the mean energy of the middle 80% of its filled states, over all its element's atoms, and its marks are the means around their 10% and 90% points. Its count includes its share of the bonds, so a formally empty shell has one too.", "What a shell has below the lowest energy that is counted, as in the 2s bands of N, O and F, is left out, so its count can be short.", "Energies are from the valence-band top, and states are counted down to −12 eV, or −17 for Ba 5p. A shell may have gaps between its marks, so its centre is a mean and needn't be a level. Weight in a distant band can pull a mark far out, and the centre too.", "The U lowers the filled states of the shell that it acts on and raises the empty ones, so these figures depend on its size.", "In reality the 5f states of Pu are much changed by spin–orbit coupling and by correlation, which are left out, so their figures are only a rough guide.", "The shares of the highest filled and the lowest empty state are means over any states that are degenerate with them. Those within 0.3 eV can differ, since a flatter band nearby can outweigh that state.", "The rest of the states lies in shells that aren't named, such as most elements' outer s, or in no orbital, as between the atoms. Most metals' empty p shells aren't projected on, so their neighbours' counts and shares take in part of that weight.", "The empty d shell of Ba is projected on for the shares, and not for the counts.", "The d shells of Ba, Sc and Pu are wide enough to take in part of the neighbours' states, so their weight in the filled states can be too high.", "These states are calculated without spin–orbit coupling, which would split Ba 5p.", "The remaining notes are on the crystal's structure and ground state.", "r²SCAN+U can choose the wrong magnetic order, or give one to a crystal that really has none.", "With a U, an order of the f orbitals can distort a crystal far more than it really does."], "caution": "The crystal's structure or ground state is in some doubt; see the notes after the results.", "structure": {"cell": {"a": 6.061, "c": 7.49}, "sites": [["Ba", "1a", 0, 0, 0], ["Ba", "1b", "1/3", "2/3", 0.3416], ["Ba", "1c", "2/3", "1/3", 0.6526], ["Sc", "1a", 0, 0, 0.5005], ["Pu", "1b", "1/3", "2/3", 0.8222], ["Pu", "1c", "2/3", "1/3", 0.1726], ["O", "3d", 0.1635, 0.8365, 0.6568], ["O", "3d", 0.5023, 0.4977, 0.0055], ["O", "3d", 0.8336, 0.1664, 0.3328]], "relaxed_in": "r²SCAN+U (U = 1 eV on Pu)", "starting_structure": "a calculated one from the Alexandria database"}, "values": {"filled_shells": {"Ba 5p": {"electrons_per_atom": 5.9, "centre_eV": -12.12, "lower_mark_eV": -12.4, "upper_mark_eV": -11.6}, "Sc 3d": {"electrons_per_atom": 1.2, "centre_eV": -3.13, "lower_mark_eV": -4.2, "upper_mark_eV": -1.9}, "Pu 6d": {"electrons_per_atom": 1.5, "centre_eV": -3.68, "lower_mark_eV": -4.4, "upper_mark_eV": -2.6}, "Pu 5f": {"electrons_per_atom": 4.7, "centre_eV": -1.73, "lower_mark_eV": -3.5, "upper_mark_eV": -0.1}, "O 2p": {"electrons_per_atom": 4.9, "centre_eV": -2.74, "lower_mark_eV": -4.2, "upper_mark_eV": -1.4}}, "shares_within_0.3_eV_of_the_valence_band_top_percent": {"Pu 5f": 74, "O 2p": 21, "Ba 5d": 1, "Pu 6d": 1, "Sc 3d": 1, "the rest": 2}, "shares_within_0.3_eV_of_the_conduction_band_bottom_percent": {"Pu 5f": 99, "Ba 5d": 1, "the rest": 1}, "shares_of_the_highest_filled_state_percent": {"Pu 5f": 77, "O 2p": 19, "the rest": 3}, "shares_of_the_lowest_empty_state_percent": {"Pu 5f": 98, "Ba 5d": 1, "the rest": 1}, "other_spins_edge_below_the_valence_band_top_eV": 0.62, "other_spins_edge_above_the_conduction_band_bottom_eV": 0.35, "top_and_bottom_have_opposite_spins": true}, "ground_state": {"method": "r²SCAN+U", "program": "dft", "energy_above_hull_meV_per_atom": 19, "magnetic_order": "ferrimagnetic", "kind_of_order_is_decided_in_this_method": false}, "notes_on_the_results": {"notes": ["The highest energy at which Ba 5p holds most of the states is −11.85 eV, and the next band begins 7.10 eV above that.", "The remaining notes are on the crystal's structure and ground state.", "The crystal's structure is within 0.1 Å of space group P-3m1.", "The crystal's relaxation began in space group P-3m1 with 15 atoms in the primitive cell, and didn't keep that symmetry.", "The ground state's moments on plutonium are the spins alone, without the orbital moments that spin–orbit coupling brings. The real moments on plutonium, and their order, may be quite different, or they may vanish.", "The magnetic order is undecided, since the lowest states are too close to rank with confidence.", "The electrons with a U may settle in several states, and this is the lowest that a search found in this cell."]}, "run_times": {"this_property": ["r²SCAN+U single point with density of states, 2 runs (15 atoms, 100 k-points, 968-point k-mesh for the density of states, spin-polarised): 58 s to 2.1 min each on 16 vCPUs.", "Of these, the runs added for the analysis of the shells (methods run: r²SCAN+U) used 34 vCPU-minutes.", "Of these, the runs added for the analysis of the band edges (methods run: r²SCAN+U) used 15 vCPU-minutes.", "A calculation may also rest on runs that weren't added for it."]}}